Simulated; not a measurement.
{"formula": "K4ZnO3", "space_group": "P-1", "property": "electric field gradients and quadrupole couplings", "method": {"name": "r²SCAN", "program": "dft", "known_error": "In our tests on 74 crystals, 83 quadrupole couplings of various elements lay typically 10% from the measured ones, and within 25% four times in five, though small ones can be far off."}, "notes": ["The gradients are for atoms at rest. Vzz is the tensor's principal value of largest size. A coupling is the size of eQVzz/h, for the isotope's tabulated quadrupole moment Q (Stone, IAEA, INDC(NDS)-0833, 2021). A site's number counts its element's sites in the structure's order.", "The remaining notes are on the crystal's structure and ground state.", "The gap of an oxide of Zn, Cd, In or tetravalent Sn in r²SCAN is often half the real one."], "caution": "Some of these results are doubtful; see the notes after them.", "structure": {"cell": {"a": 6.916, "b": 8.788, "c": 10.927, "alpha": 77.59, "beta": 89.22, "gamma": 70.69}, "sites": [["K", "2i", 0.0086, 0.4672, 0.1985], ["K", "2i", 0.1218, 0.9103, 0.6669], ["K", "2i", 0.1273, 0.0838, 0.8836], ["K", "2i", 0.1892, 0.3553, 0.584], ["K", "2i", 0.2784, 0.6565, 0.9869], ["K", "2i", 0.3383, 0.1235, 0.3782], ["K", "2i", 0.395, 0.8652, 0.2057], ["K", "2i", 0.4782, 0.5575, 0.7046], ["Zn", "2i", 0.2137, 0.7196, 0.4399], ["Zn", "2i", 0.3337, 0.2304, 0.0608], ["O", "2i", 0.0586, 0.6794, 0.5806], ["O", "2i", 0.1058, 0.1585, 0.1088], ["O", "2i", 0.142, 0.6875, 0.2828], ["O", "2i", 0.3541, 0.3634, 0.9031], ["O", "2i", 0.4255, 0.8015, 0.4673], ["O", "2i", 0.4425, 0.8343, 0.8179]], "relaxed_in": "r²SCAN", "starting_structure": "a calculated one from the Materials Project"}, "values": {"sites": {"K1": {"Vzz_1e21_V_per_m2": 2.46, "asymmetry": 0.18, "isotope": "39K", "quadrupole_coupling_size_MHz": 3.59, "highest_NQR_line_MHz": 1.81}, "K2": {"Vzz_1e21_V_per_m2": -2.78, "asymmetry": 0.69, "isotope": "39K", "quadrupole_coupling_size_MHz": 4.05, "highest_NQR_line_MHz": 2.18}, "K3": {"Vzz_1e21_V_per_m2": 3.51, "asymmetry": 0.14, "isotope": "39K", "quadrupole_coupling_size_MHz": 5.12, "highest_NQR_line_MHz": 2.57}, "K4": {"Vzz_1e21_V_per_m2": -3.46, "asymmetry": 0.97, "isotope": "39K", "quadrupole_coupling_size_MHz": 5.04, "highest_NQR_line_MHz": 2.89}, "K5": {"Vzz_1e21_V_per_m2": -3.08, "asymmetry": 0.59, "isotope": "39K", "quadrupole_coupling_size_MHz": 4.5, "highest_NQR_line_MHz": 2.37}, "K6": {"Vzz_1e21_V_per_m2": -1.48, "asymmetry": 0.16, "isotope": "39K", "quadrupole_coupling_size_MHz": 2.16, "highest_NQR_line_MHz": 1.08}, "K7": {"Vzz_1e21_V_per_m2": 2.7, "asymmetry": 0.57, "isotope": "39K", "quadrupole_coupling_size_MHz": 3.94, "highest_NQR_line_MHz": 2.07}, "K8": {"Vzz_1e21_V_per_m2": 2.4, "asymmetry": 0.81, "isotope": "39K", "quadrupole_coupling_size_MHz": 3.5, "highest_NQR_line_MHz": 1.94}, "Zn1": {"Vzz_1e21_V_per_m2": 20.8, "asymmetry": 0.04, "Vzz_axis": "at 89° to its shortest bond (to O)", "isotope": "67Zn", "quadrupole_coupling_size_MHz": 61.4, "highest_NQR_line_MHz": 18.4}, "Zn2": {"Vzz_1e21_V_per_m2": 21.0, "asymmetry": 0.04, "Vzz_axis": "at 90° to its shortest bond (to O)", "isotope": "67Zn", "quadrupole_coupling_size_MHz": 61.9, "highest_NQR_line_MHz": 18.6}, "O1": {"Vzz_1e21_V_per_m2": 5.15, "asymmetry": 0.92, "isotope": "17O", "quadrupole_coupling_size_MHz": 3.19, "highest_NQR_line_MHz": 0.855}, "O2": {"Vzz_1e21_V_per_m2": 6.04, "asymmetry": 0.47, "isotope": "17O", "quadrupole_coupling_size_MHz": 3.74, "highest_NQR_line_MHz": 1.08}, "O3": {"Vzz_1e21_V_per_m2": 5.83, "asymmetry": 0.66, "isotope": "17O", "quadrupole_coupling_size_MHz": 3.61, "highest_NQR_line_MHz": 1.01}, "O4": {"Vzz_1e21_V_per_m2": 5.79, "asymmetry": 0.68, "isotope": "17O", "quadrupole_coupling_size_MHz": 3.59, "highest_NQR_line_MHz": 1.0}, "O5": {"Vzz_1e21_V_per_m2": 4.83, "asymmetry": 0.72, "isotope": "17O", "quadrupole_coupling_size_MHz": 2.99, "highest_NQR_line_MHz": 0.828}, "O6": {"Vzz_1e21_V_per_m2": -4.99, "asymmetry": 0.8, "isotope": "17O", "quadrupole_coupling_size_MHz": 3.09, "highest_NQR_line_MHz": 0.844}}}, "ground_state": {"method": "r²SCAN", "program": "dft", "energy_above_hull_meV_per_atom": 0, "magnetic_order": "none"}, "notes_on_the_results": {"notes": ["Where the asymmetry is near 1, Vzz's sign and axis say little."]}, "run_times": {"this_property": ["r²SCAN single point with electric field gradients (32 atoms, 72 k-points): 13 s on 16 vCPUs (AMD EPYC)."]}}